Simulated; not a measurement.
{"material": "amorphous SiO₂/largely crystalline HfO₂ with an oxide layer of 75% Be and 25% Tb", "family": "dipole layers between amorphous silica and largely crystalline hafnia", "design": {"dopant": "Be", "codopant": "Tb", "share": 25}, "added_cations_1e14_per_cm2": {"Be": 5.44, "Tb": 1.81}, "method": "Learned potentials made this structure. NEP89 quenched the two films, and PET-MAD relaxed them, and then, with every mass set to 25 u, melted the middle of the stack at 5000 K, held it at 3200 K for 4.5 ps, cooled it to 1400 K in 9 ps and then to 100 K, and relaxed it. r²SCAN in our DFT code at 500 eV (PAW, Γ point, dipole correction) then relaxed it for up to 12 steps, towards 0.12 eV/Å. Atoms tagged 0 stayed where the potentials put them, and those tagged 2 moved as one body. The undoped stacks' and crystalline oxides' values were calculated beforehand in our DFT code, with the same PAW files. A threshold shift is the vacuum step of a blank, which is the same stack with a layer of HfO₂, less this stack's. The learned potential is poor for open 4f shells, so it melted Y in place of Tb, and only the DFT relaxation tells the two apart. There Tb is trivalent, with its 4f electrons held in the core, so their levels are left out of the gap.", "check_against_measurements": "This method missed its check: for six elements, differences between mean shifts were 0.32 V off, where 0.25 was allowed and predicting no change gives 0.44. That supports a large change's direction, and not its size. The other quantities are unchecked. No measured shift was compared for Be. No measured shift was compared for Tb.", "limits": "There is no silicon channel, gate metal or fixed charge, and the layer was put at the interface by hand. The potentials have no explicit long-range electrostatics. PET-MAD's energies favour large dipoles more than r²SCAN's do, so it probably exaggerates differences between layers. The slab's free faces can set its gap. The melt's height is fixed by an assumed volume for each oxide, which the added thickness mostly repeats.", "note": "This is one small glass. Its step scatters from glass to glass by 0.6 to 1.2 V, depending on the layer, so only the mean of many is a prediction. A state's shares are as our DFT code divides it among the atoms, and another division would give other shares.", "caution": "Some of these results are doubtful; see the notes after them.", "zero_of_the_shifts": "The blank only adds HfO₂ to HfO₂, which should shift nothing, yet its vacuum step lies 0.26 ± 0.05 V from that of the stack with no layer, for an unknown cause. So the zero of these shifts is unsure by about that much, and those from the blank were mostly more negative than the measured ones. This layer's mean shift is negative from the blank and positive from the stack with no layer, so the calculation doesn't show which way it moves a threshold.", "threshold_shift_of_all_cells_V": {"mean": -0.131, "standard_error": 0.073, "cells": 128, "mean_from_the_stack_with_no_layer": 0.133}, "r2SCAN": {"vacuum_step_hafnia_less_silica_eV": -1.938, "slab_gap_eV": 4.03, "highest_filled_state_shares": {"O": 0.94, "Si": 0.04, "Hf": 0.0, "Be": 0.01, "Tb": 0.0}, "lowest_empty_state_shares": {"O": 0.41, "Si": 0.0, "Hf": 0.58, "Be": 0.0, "Tb": 0.01}, "threshold_shift_V": 0.445, "largest_force_left_eV_per_angstrom": 0.16, "dopants": {"Be": {"effective_coordination_number": 2.97, "oxygen_bond_angstrom": 1.56, "share_of_its_oxygens_on_Si": 0.44, "share_of_its_oxygens_on_Hf": 0.56}, "Tb": {"effective_coordination_number": 5.3, "oxygen_bond_angstrom": 2.312, "share_of_its_oxygens_on_Si": 0.18, "share_of_its_oxygens_on_Hf": 0.91}}, "Si_O_Si_bridges": 43, "oxygens_on_one_Si": 10, "O_O_bonds": 0}, "HSE06_on_that_structure": {"vacuum_step_hafnia_less_silica_eV": -2.029, "slab_gap_eV": 5.195}, "structure_from_the_learned_potentials": {"cell_angstrom": [10.5, 10.5, 28.0], "elements": "O Si Si O O Si Si O O Si O O Si O O O O O Si O O O O O O O O O Si O O Si O O O Si Si O O O Si O O O Si O O Si O O Si Si Si O Si O O O O Si O O Si Si Si O Si Si O O O O Hf Hf O Hf Hf O O O Hf Hf O O O O O O O O O O Hf O O O Hf Hf Hf O O O O O O Hf O Hf O O O O O O O O O Hf Hf Hf O O O Hf O O O Hf O O Hf Hf Hf O O Hf O O Hf O O Hf O Hf O Be O O O Tb Be O O O Be O Tb Be Be Be O", "tags": "10001011111010010011000010101010111011110000100001011100011010100010011012111211221212221212222112122111222112121122222121111112121121222211112211111111111111111", "positions_angstrom": [[10.47, 0.075, 9.915], [2.773, 7.508, 6.082], [5.548, 6.995, 6.886], [3.584, 1.217, 7.827], [3.499, 3.175, 9.567], [3.217, 6.475, 8.592], [10.445, 5.027, 10.562], [3.341, 3.815, 12.107], [1.941, 1.752, 11.313], [3.74, 9.15, 12.096], [8.144, 2.404, 9.487], [2.497, 7.604, 7.681], [2.205, 1.056, 12.781], [8.548, 8.969, 5.924], [0.393, 4.509, 6.66], [2.345, 1.879, 14.162], [6.854, 7.806, 7.398], [10.115, 5.268, 9.023], [4.603, 2.296, 8.776], [6.448, 10.402, 12.143], [9.142, 8.653, 8.494], [6.147, 5.694, 6.124], [2.276, 0.732, 5.694], [8.913, 0.657, 7.461], [1.187, 4.008, 10.528], [10.33, 0.14, 5.316], [9.9, 2.067, 11.472], [8.212, 4.478, 7.368], [10.128, 0.087, 14.037], [4.796, 1.503, 5.544], [9.063, 4.428, 11.162], [2.027, 4.667, 6.614], [2.898, 6.601, 10.165], [6.536, 8.703, 14.413], [5.218, 1.392, 9.996], [0.05, 9.358, 8.914], [7.656, 2.041, 13.696], [0.858, 0.161, 12.972], [10.136, 9.053, 14.534], [2.272, 8.474, 11.779], [6.69, 4.342, 6.825], [7.545, 0.778, 5.2], [4.416, 7.71, 5.93], [2.776, 3.269, 6.204], [5.939, 0.01, 10.644], [5.593, 3.934, 7.967], [2.401, 5.958, 5.646], [9.656, 5.201, 7.476], [9.346, 6.672, 6.865], [6.475, 1.196, 14.352], [8.824, 0.057, 5.929], [2.549, 3.262, 10.847], [1.608, 7.403, 10.769], [0.846, 8.154, 9.615], [1.202, 10.078, 6.022], [2.55, 5.073, 8.102], [4.798, 6.534, 8.246], [0.519, 6.334, 11.375], [8.217, 3.408, 14.53], [6.364, 1.635, 5.957], [7.444, 2.606, 12.162], [6.475, 1.238, 7.54], [8.597, 2.838, 11.036], [3.366, 1.736, 6.311], [7.773, 1.135, 8.523], [0.888, 9.844, 7.612], [1.192, 2.319, 15.226], [8.456, 7.984, 7.19], [6.737, 3.186, 5.712], [8.801, 0.816, 13.596], [7.206, 10.454, 9.573], [1.851, 8.677, 5.428], [4.636, 3.131, 18.745], [4.602, 2.229, 22.374], [6.3, 9.905, 18.859], [8.08, 3.065, 18.68], [1.096, 8.508, 18.658], [2.851, 1.08, 22.798], [0.915, 7.306, 16.894], [7.908, 4.328, 17.096], [2.849, 10.146, 21.27], [6.354, 10.144, 21.269], [0.469, 3.59, 14.683], [4.602, 3.482, 20.792], [3.062, 6.645, 15.374], [6.354, 8.772, 22.739], [9.852, 8.771, 22.75], [8.113, 8.734, 20.787], [2.924, 9.867, 19.147], [2.85, 6.333, 22.799], [6.312, 7.36, 18.981], [4.602, 0.757, 20.983], [9.849, 4.891, 21.275], [8.101, 6.009, 20.979], [6.353, 1.08, 22.797], [4.822, 1.398, 17.504], [8.085, 8.442, 18.698], [4.601, 7.479, 22.371], [2.967, 5.854, 17.285], [1.094, 8.733, 20.787], [8.104, 3.484, 20.79], [6.688, 5.932, 15.407], [9.923, 7.347, 18.929], [6.355, 2.116, 19.236], [1.101, 0.76, 20.982], [2.848, 4.892, 21.277], [4.6, 6.006, 20.984], [1.226, 3.337, 18.677], [6.366, 4.579, 19.166], [6.353, 3.521, 22.745], [4.596, 4.566, 17.225], [8.104, 0.76, 20.979], [1.844, 2.245, 16.705], [9.786, 9.906, 19.11], [1.101, 3.482, 20.795], [2.848, 8.772, 22.739], [6.352, 6.331, 22.797], [8.104, 2.227, 22.372], [6.352, 4.893, 21.274], [6.35, 5.818, 17.56], [4.603, 8.732, 20.787], [1.102, 9.97, 17.187], [1.2, 4.766, 17.209], [5.061, 7.144, 14.687], [8.496, 9.347, 16.89], [10.054, 2.139, 18.439], [9.844, 4.594, 19.074], [8.103, 7.479, 22.37], [0.081, 1.037, 15.359], [9.847, 3.519, 22.748], [9.634, 0.453, 17.352], [2.977, 0.633, 17.535], [1.098, 7.48, 22.371], [2.88, 4.628, 19.14], [9.848, 6.328, 22.799], [9.852, 10.141, 21.272], [9.852, 1.076, 22.8], [1.099, 6.008, 20.983], [4.627, 8.539, 18.52], [7.829, 1.353, 17.502], [8.128, 6.915, 17.298], [9.938, 5.855, 17.447], [2.852, 3.522, 22.75], [1.101, 2.226, 22.377], [4.978, 5.824, 13.28], [7.794, 4.754, 15.5], [4.916, 7.16, 16.947], [3.506, 0.189, 12.598], [3.669, 9.403, 16.691], [8.32, 7.84, 15.243], [6.332, 0.928, 18.154], [2.811, 2.08, 19.012], [4.699, 9.32, 10.77], [9.3, 5.57, 15.338], [0.338, 1.158, 10.819], [2.874, 7.346, 18.66], [2.002, 8.511, 15.37], [4.203, 4.815, 12.665], [9.619, 4.19, 14.653], [6.414, 10.25, 13.677], [4.005, 8.463, 13.548]]}, "structure_after_r2SCAN": {"cell_angstrom": [10.5, 10.5, 28.0], "elements": "O Si Si O O Si Si O O Si O O Si O O O O O Si O O O O O O O O O Si O O Si O O O Si Si O O O Si O O O Si O O Si O O Si Si Si O Si O O O O Si O O Si Si Si O Si Si O O O O Hf Hf O Hf Hf O O O Hf Hf O O O O O O O O O O Hf O O O Hf Hf Hf O O O O O O Hf O Hf O O O O O O O O O Hf Hf Hf O O O Hf O O O Hf O O Hf Hf Hf O O Hf O O Hf O O Hf O Hf O Be O O O Tb Be O O O Be O Tb Be Be Be O", "tags": "10001011111010010011000010101010111011110000100001011100011010100010011012111211221212221212222112122111222112121122222121111112121121222211112211111111111111111", "positions_angstrom": [[10.37, 0.048, 9.932], [2.773, 7.508, 6.082], [5.548, 6.995, 6.886], [3.584, 1.217, 7.827], [3.637, 3.321, 9.496], [3.217, 6.475, 8.592], [10.48, 5.068, 10.558], [3.489, 4.031, 12.013], [2.212, 1.91, 11.142], [3.895, 9.09, 11.936], [8.157, 2.433, 9.437], [2.497, 7.604, 7.681], [2.422, 1.12, 12.502], [8.548, 8.969, 5.924], [0.393, 4.509, 6.66], [2.637, 1.792, 13.945], [6.854, 7.806, 7.398], [10.115, 5.268, 9.023], [4.657, 2.346, 8.724], [6.423, 10.398, 12.058], [9.142, 8.653, 8.494], [6.147, 5.694, 6.124], [2.276, 0.732, 5.694], [8.913, 0.657, 7.461], [1.283, 4.142, 10.527], [10.33, 0.14, 5.316], [9.999, 2.18, 11.37], [8.212, 4.478, 7.368], [10.357, 0.133, 13.747], [4.796, 1.503, 5.544], [9.09, 4.48, 11.16], [2.027, 4.667, 6.614], [2.908, 6.605, 10.166], [6.858, 8.722, 14.219], [5.242, 1.406, 9.943], [0.05, 9.358, 8.914], [7.851, 2.026, 13.57], [0.927, 0.386, 12.519], [10.55, 9.101, 14.177], [2.381, 8.389, 11.859], [6.69, 4.342, 6.825], [7.545, 0.778, 5.2], [4.416, 7.71, 5.93], [2.776, 3.269, 6.204], [5.953, 0.014, 10.551], [5.593, 3.934, 7.967], [2.401, 5.958, 5.646], [9.656, 5.201, 7.476], [9.346, 6.672, 6.865], [6.695, 1.194, 14.276], [8.824, 0.057, 5.929], [2.685, 3.439, 10.768], [1.635, 7.412, 10.794], [0.911, 8.22, 9.659], [1.202, 10.078, 6.022], [2.55, 5.073, 8.102], [4.798, 6.534, 8.246], [0.498, 6.396, 11.39], [8.547, 3.387, 14.3], [6.364, 1.635, 5.957], [7.51, 2.573, 12.061], [6.475, 1.238, 7.54], [8.657, 2.891, 10.953], [3.366, 1.736, 6.311], [7.773, 1.135, 8.523], [0.888, 9.844, 7.612], [1.488, 2.352, 14.937], [8.456, 7.984, 7.19], [6.737, 3.186, 5.712], [8.945, 0.736, 13.4], [7.244, 10.445, 9.538], [1.851, 8.677, 5.428], [5.05, 3.169, 18.4], [5.025, 2.291, 22.02], [6.721, 9.97, 18.51], [8.492, 3.111, 18.351], [1.504, 8.567, 18.294], [3.274, 1.142, 22.444], [1.32, 7.358, 16.547], [8.337, 4.394, 16.791], [3.272, 10.208, 20.917], [6.777, 10.207, 20.915], [0.81, 3.613, 14.323], [5.024, 3.544, 20.439], [3.461, 6.632, 15.048], [6.777, 8.834, 22.385], [10.275, 8.833, 22.397], [8.535, 8.796, 20.434], [3.341, 9.938, 18.792], [3.272, 6.395, 22.446], [6.73, 7.426, 18.634], [5.025, 0.819, 20.63], [10.272, 4.953, 20.921], [8.524, 6.072, 20.626], [6.775, 1.142, 22.444], [5.229, 1.442, 17.18], [8.499, 8.496, 18.34], [5.024, 7.541, 22.017], [3.373, 5.904, 16.966], [1.516, 8.795, 20.434], [8.527, 3.546, 20.437], [7.062, 5.931, 15.098], [10.335, 7.397, 18.58], [6.769, 2.166, 18.907], [1.523, 0.822, 20.628], [3.271, 4.955, 20.924], [5.023, 6.069, 20.631], [1.627, 3.392, 18.333], [6.782, 4.631, 18.829], [6.776, 3.583, 22.392], [5.003, 4.605, 16.896], [8.526, 0.822, 20.625], [2.137, 2.282, 16.41], [10.21, 9.954, 18.767], [1.523, 3.544, 20.441], [3.27, 8.834, 22.385], [6.774, 6.394, 22.444], [8.526, 2.289, 22.019], [6.774, 4.956, 20.921], [6.755, 5.866, 17.24], [5.025, 8.794, 20.434], [1.514, 10.036, 16.827], [1.6, 4.816, 16.863], [5.452, 7.135, 14.407], [8.941, 9.397, 16.538], [10.45, 2.193, 18.144], [10.263, 4.659, 18.732], [8.526, 7.541, 22.017], [0.349, 1.095, 15.032], [10.27, 3.581, 22.395], [10.041, 0.516, 17.04], [3.377, 0.694, 17.18], [1.521, 7.542, 22.018], [3.286, 4.685, 18.793], [10.271, 6.39, 22.446], [10.274, 10.203, 20.919], [10.274, 1.138, 22.446], [1.522, 6.07, 20.63], [5.032, 8.607, 18.168], [8.24, 1.407, 17.175], [8.533, 6.971, 16.949], [10.346, 5.908, 17.106], [3.274, 3.584, 22.396], [1.523, 2.288, 22.023], [5.407, 5.942, 12.892], [8.181, 4.782, 15.207], [5.29, 7.182, 16.646], [3.605, 0.112, 12.392], [4.079, 9.451, 16.356], [8.728, 7.864, 14.885], [6.742, 0.985, 17.814], [3.22, 2.14, 18.659], [4.775, 9.261, 10.571], [9.662, 5.584, 14.984], [0.247, 0.981, 10.987], [3.274, 7.415, 18.325], [2.425, 8.544, 14.974], [4.519, 4.964, 12.374], [9.95, 4.199, 14.303], [6.61, 10.261, 13.571], [4.324, 8.495, 13.376]]}, "notes_on_the_results": {"known_limit": "Where our DFT code holds a lanthanide's 4f shell in the core, it uses pslibrary's PAW files with an added f projector. That projector was set by agreement with VASP, so a repeat in VASP isn't wholly independent. "}, "run_times": ["melt and quench of 2 cells with the learned potential PET-MAD, 64 runs (161 atoms): 2,638 to 6,477 s each on 4 vCPUs (AMD EPYC, Intel Xeon).", "r²SCAN relaxation in our DFT code, 128 runs (161 atoms): 132 to 972 s each on 16 vCPUs (AMD EPYC, Intel Xeon).", "HSE06 single point in our DFT code, 4 runs (161 atoms): 801 to 875 s each on 16 vCPUs (AMD EPYC, Intel Xeon)."]}